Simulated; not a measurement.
{"formula": "NdYbS3", "space_group": "Cmcm", "property": "altermagnetism and spin splitting", "method": {"name": "r²SCAN", "program": "our DFT code", "known_error": "Its classing of a given order agreed with a second analysis for all 137 antiferromagnets in our tests, so it is as sure as the calculated order and structure."}, "notes": ["These values belong to the calculated collinear order, which may well not be the real one, and another order would have others.", "The class leaves out the moments of the 4f electrons that are held in the core, and so holds only while those have no order of their own.", "The values leave out spin–orbit coupling.", "The remaining notes are on the crystal's structure and ground state.", "Nd is calculated as trivalent, with its 4f electrons held in the core, so their moment and levels are left out. Its PAW file is pslibrary's, regenerated with an added f projector that was set by agreement with VASP.", "r²SCAN binds trivalent Yb too weakly, by about 0.6 eV for each Yb atom beyond its usual error, and divalent YbCl₂ by 0.4, in our tests against measurement. It also puts Yb's filled 4f levels too high, which narrows the gap of a compound of divalent Yb or closes it.", "The ground state's values with spin–orbit coupling are our DFT code's without it, plus the changes that VASP finds in r²SCAN, since our DFT code can't add it with our PAW files that hold 4f electrons in the core.", "r²SCAN can give a metal moments that are too large, or that the real one lacks, and can choose the wrong order."], "caution": "The crystal's structure or ground state is in some doubt; see the notes after the results.", "values": {"is_altermagnet_without_the_4f_moments_of_Nd": false, "largest_spin_moment_within_a_sphere_without_the_4f_moments_of_Nd_μB": 0.72, "best_other_order_less_best_altermagnet_meV_per_magnetic_atom": -17}, "structure": {"cell": {"a": 3.894, "b": 12.595, "c": 9.509}, "sites": [["Nd", "4c", 0, 0.2526, 0.25], ["Yb", "4a", 0, 0, 0], ["S", "4c", 0, 0.9128, 0.25], ["S", "8f", 0, 0.3569, 0.5654]], "relaxed_in": "r²SCAN", "starting_structure": "a calculated one from the Materials Project"}, "ground_state": {"method": "r²SCAN", "program": "our DFT code", "energy_above_hull_meV_per_atom": 19, "magnetic_order_without_the_4f_moments_of_Nd": "antiferromagnetic"}, "notes_on_the_results": {"notes": ["In the calculated order, spins are opposed in all of the Yb–Yb pairs at 3.89 Å and in half at 4.75 Å. The real crystal's pattern can be another.", "It isn't an altermagnet, since a translation takes one spin's atoms to the other's, which makes the two spins' bands the same at every k-point. Of the orders that were searched, the best altermagnet lies 17 meV per Yb higher. That compares the best order of each sort on the structure and k-points of the search's rougher runs, and so leaves out what each gains by relaxing.", "The remaining notes are on the crystal's structure and ground state.", "Two compounds that might be among its lowest competing phases, NdYb₃S₆ (from the Materials Project, space group P2_1/m, with 20 atoms in its primitive cell) and Nd₄Yb₁₁S₂₂ (structure by analogy, space group C2/m, with 37 atoms in its primitive cell), went uncalculated, so the energy above the hull may be too low.", "One structure of this formula that might lie lower, NdYbS₃ (structure by analogy, space group P2_1/m, with 40 atoms in its primitive cell), went uncalculated, so the energy above the hull may be too low.", "With an open 4f shell on Yb, the crystal may really have a gap: in our tests r²SCAN left none in NaYbS₂, to which HSE06 gave 2.2 eV.", "Spin–orbit coupling takes the ground state's density of states at the Fermi level from 0.16 to 0.24 per eV per atom."]}}